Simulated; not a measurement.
{"material": "amorphous SiO₂/largely crystalline HfO₂ with an oxide layer of 50% Al and 50% Ho, at 10.9×10¹⁴ cations/cm²", "family": "thinner and thicker dipole layers between amorphous silica and largely crystalline hafnia", "design": {"dopant": "Al", "codopant": "Ho", "share": 50, "cations": 12}, "added_cations_1e14_per_cm2": {"Al": 5.44, "Ho": 5.44}, "method": "Learned potentials made this structure. NEP89 quenched the two films, and PET-MAD relaxed them, and then, with every mass set to 25 u, melted the middle of the stack at 5000 K, held it at 3200 K for 4.5 ps, cooled it to 1400 K in 9 ps and then to 100 K, and relaxed it. r²SCAN in our DFT code at 500 eV (PAW, Γ point, dipole correction) then relaxed it for up to 12 steps, towards 0.12 eV/Å. Atoms tagged 0 stayed where the potentials put them, and those tagged 2 moved as one body. The undoped stacks' and crystalline oxides' values were calculated beforehand in our DFT code, with the same PAW files. A threshold shift is the vacuum step of a blank, which is the same stack with a layer of HfO₂, less this stack's. The learned potential is poor for open 4f shells, so it melted Y in place of Ho, and only the DFT relaxation tells the two apart. There Ho is trivalent, with its 4f electrons held in the core, so their levels are left out of the gap. The blank's layer has as many cations as this one. What HSE06 adds to the blank is taken from a blank with eight. No cell was tested for whether bonds still join the silica to the hafnia.", "check_against_measurements": "At this dose the method failed its check. With La, Al and Y, mean shifts from the blank were 0.37 V off, where predicting no shift gives 0.29, though the three came out in the measured order. From the stack with no layer, which wasn't the check's zero, they were 0.20 V off. The measured values were interpolated or scaled from other doses, and the other elements and quantities are unchecked at this one. Measured with Al alone, in other stacks: +40 mV for each 10¹⁴/cm² (Suarez-Segovia et al., IEEE Electron Device Letters), and +0.12 V for 0.56 nm of its oxide (Zheng et al., IEEE Transactions on Electron Devices, 2022). No measured shift was compared for Ho.", "limits": "There is no silicon channel, gate metal or fixed charge, and the layer was put at the interface by hand. The potentials have no explicit long-range electrostatics. PET-MAD's energies favour large dipoles more than r²SCAN's do, so it probably exaggerates differences between layers. The slab's free faces can set its gap. The melt's height is fixed by an assumed volume for each oxide, which the added thickness mostly repeats.", "note": "This is one small glass. Its step scatters from glass to glass by 0.6 to 1.2 V, depending on the layer, so only the mean of many is a prediction. A state's shares are as our DFT code divides it among the atoms, and another division would give other shares.", "caution": "Some of these results are doubtful; see the notes after them.", "zero_of_the_shifts": "The blank only adds HfO₂ to HfO₂, which should shift nothing, yet its vacuum step lies 0.41 ± 0.05 V from that of the stack with no layer, for an unknown cause. So the zero of these shifts is unsure by about that much, and those from the blank were mostly more negative than the measured ones. This layer's mean shift is negative from the blank and positive from the stack with no layer, so the calculation doesn't show which way it moves a threshold.", "threshold_shift_of_all_cells_V": {"mean": -0.282, "standard_error": 0.087, "cells": 128, "mean_from_the_stack_with_no_layer": 0.128}, "r2SCAN": {"vacuum_step_hafnia_less_silica_eV": -2.033, "slab_gap_eV": 3.173, "highest_filled_state_shares": {"O": 0.94, "Si": 0.04, "Hf": 0.0, "Al": 0.0, "Ho": 0.02}, "lowest_empty_state_shares": {"O": 0.4, "Si": 0.0, "Hf": 0.6, "Al": 0.0, "Ho": 0.0}, "threshold_shift_V": 0.687, "largest_force_left_eV_per_angstrom": 0.117, "dopants": {"Al": {"effective_coordination_number": 4.24, "oxygen_bond_angstrom": 1.802, "share_of_its_oxygens_on_Si": 0.27, "share_of_its_oxygens_on_Hf": 0.73}, "Ho": {"effective_coordination_number": 5.46, "oxygen_bond_angstrom": 2.252, "share_of_its_oxygens_on_Si": 0.46, "share_of_its_oxygens_on_Hf": 0.54}}, "Si_O_Si_bridges": 40, "oxygens_on_one_Si": 16, "O_O_bonds": 0}, "HSE06_on_that_structure": {"vacuum_step_hafnia_less_silica_eV": -2.186, "slab_gap_eV": 4.215}, "structure_from_the_learned_potentials": {"cell_angstrom": [10.5, 10.5, 30.0], "elements": "O Si Si Si O O O Si O O O O O O O Si O O Si Si O O Si O O Si O O Si O Si O Si O Si O O O Si O O O O O Si Si O O O Si O O O O Si O O Si O O O O O Si O Si O Si Si Si O O O O Hf O O O Hf Hf O Hf O Hf Hf O O Hf O O O O Hf O O O O Hf Hf O O O Hf O O Hf O O O O Hf O Hf Hf O O Hf Hf Hf O O O O O O O O O Hf O O Hf Hf Hf Hf O O O O Hf O O O O O Al O O O Al Al Ho O Ho O O O O O O O O O Ho O Al O Al Ho Al O O Ho Ho", "tags": "000101011001010100111011011100010111100000010000100101010111101011000101121212111112222212121112122222221121222112121211212212111121221211222111111111111111111111111111111111", "positions_angstrom": [[7.743, 0.365, 5.547], [9.655, 6.299, 8.165], [7.18, 1.645, 6.422], [8.392, 6.58, 11.022], [1.966, 5.513, 5.749], [2.422, 3.367, 9.672], [10.245, 7.582, 7.38], [2.506, 9.751, 10.286], [2.937, 0.827, 10.294], [6.762, 8.245, 5.352], [7.498, 1.3, 8.0], [7.933, 8.049, 11.61], [8.402, 5.485, 7.515], [7.072, 10.04, 10.1], [0.429, 5.288, 8.087], [0.171, 0.423, 11.811], [3.124, 0.401, 6.773], [3.268, 7.054, 7.511], [8.716, 7.136, 16.173], [3.678, 2.079, 14.271], [4.69, 4.461, 11.291], [9.973, 4.476, 5.795], [5.482, 5.759, 10.922], [2.685, 6.671, 12.124], [5.882, 6.712, 7.34], [10.158, 4.598, 12.446], [7.071, 5.712, 10.653], [9.202, 10.408, 11.402], [1.796, 0.036, 7.643], [5.55, 1.588, 6.222], [4.544, 6.226, 8.098], [1.213, 9.743, 11.33], [3.195, 3.532, 8.19], [9.256, 6.756, 9.661], [9.522, 2.055, 14.004], [0.014, 0.905, 13.356], [9.115, 5.842, 12.249], [1.057, 1.199, 8.538], [6.973, 10.341, 8.549], [4.412, 6.795, 5.213], [4.245, 4.676, 7.715], [9.366, 8.758, 5.361], [4.045, 2.17, 8.298], [5.273, 1.844, 14.703], [7.913, 9.271, 5.941], [8.308, 4.665, 6.118], [7.144, 5.593, 5.314], [2.264, 9.379, 8.689], [5.309, 6.986, 12.059], [2.872, 6.86, 5.933], [5.365, 10.351, 8.191], [4.735, 6.468, 9.647], [7.734, 9.245, 7.59], [3.653, 8.794, 10.838], [6.051, 6.814, 5.728], [0.618, 1.779, 11.017], [7.751, 3.126, 6.092], [7.784, 9.672, 11.501], [3.182, 0.859, 13.368], [9.979, 8.228, 16.641], [0.8, 4.848, 13.593], [1.903, 3.441, 7.178], [6.2, 9.762, 15.274], [0.908, 4.65, 6.655], [9.309, 3.286, 12.98], [3.815, 7.752, 12.073], [0.64, 10.018, 6.672], [0.274, 8.526, 6.181], [4.538, 0.976, 7.34], [1.744, 1.861, 9.871], [1.712, 7.989, 5.543], [4.11, 8.665, 13.384], [8.117, 5.473, 19.318], [2.188, 5.805, 22.966], [9.956, 2.268, 20.649], [10.161, 2.31, 22.759], [5.614, 0.487, 17.578], [2.189, 9.305, 22.969], [4.892, 2.449, 20.636], [4.54, 5.796, 20.658], [6.115, 4.128, 21.092], [9.753, 5.736, 20.633], [0.849, 1.874, 19.012], [3.654, 9.304, 24.366], [6.319, 0.561, 23.264], [7.434, 2.312, 22.967], [4.906, 5.81, 22.782], [6.319, 7.559, 23.265], [0.725, 7.627, 21.176], [4.949, 0.558, 24.739], [3.011, 9.714, 19.912], [7.765, 4.061, 24.783], [9.722, 9.232, 20.721], [5.491, 6.057, 18.938], [3.51, 7.533, 20.958], [7.431, 9.31, 22.969], [0.677, 0.049, 16.918], [3.654, 2.304, 24.366], [8.911, 2.309, 24.347], [10.204, 7.559, 24.714], [7.763, 0.562, 24.782], [10.16, 5.808, 22.759], [3.653, 5.804, 24.364], [4.906, 9.31, 22.783], [8.798, 0.587, 20.751], [10.194, 1.952, 17.287], [2.506, 7.554, 24.783], [6.043, 7.509, 21.119], [2.506, 4.054, 24.782], [4.95, 7.556, 24.74], [1.075, 0.554, 23.247], [8.771, 0.557, 17.326], [5.02, 9.189, 16.802], [1.074, 4.054, 23.244], [3.314, 1.854, 19.344], [2.506, 0.554, 24.787], [7.215, 7.332, 19.226], [8.911, 5.808, 24.347], [2.21, 3.739, 19.181], [9.416, 5.704, 16.402], [10.205, 4.056, 24.715], [8.684, 7.468, 20.828], [10.202, 0.559, 24.715], [4.95, 4.058, 24.74], [2.91, 2.14, 15.738], [4.907, 2.311, 22.783], [5.745, 0.538, 20.948], [8.484, 9.142, 19.008], [4.786, 9.155, 20.66], [3.374, 9.855, 15.858], [2.189, 2.303, 22.968], [1.546, 8.773, 16.248], [1.074, 7.555, 23.244], [8.91, 9.308, 24.347], [2.004, 7.737, 19.595], [7.433, 5.81, 22.968], [2.963, 8.156, 17.747], [0.808, 4.045, 20.787], [7.764, 7.559, 24.781], [6.319, 4.06, 23.265], [10.16, 9.309, 22.759], [7.557, 7.411, 17.272], [0.919, 0.635, 21.17], [8.775, 3.892, 21.08], [8.112, 1.477, 14.478], [9.738, 9.609, 17.737], [0.496, 4.432, 11.116], [1.731, 6.238, 16.379], [5.079, 7.373, 15.889], [1.872, 0.511, 19.662], [0.333, 5.702, 17.368], [1.668, 4.068, 15.324], [6.177, 2.733, 19.058], [2.531, 4.586, 11.856], [3.49, 4.031, 17.556], [6.874, 10.088, 12.789], [3.262, 3.555, 13.742], [5.692, 8.823, 18.883], [3.569, 3.966, 20.77], [0.738, 3.957, 17.581], [2.79, 5.821, 19.303], [8.183, 7.412, 14.715], [10.34, 2.585, 15.365], [3.901, 6.159, 17.278], [1.512, 8.939, 14.371], [6.618, 0.654, 14.27], [8.806, 2.636, 18.875], [2.997, 9.799, 14.085], [6.306, 7.979, 13.98], [7.513, 3.862, 19.761], [0.294, 6.43, 18.97], [0.558, 9.423, 19.149], [7.302, 0.649, 18.953], [4.612, 2.23, 17.074]]}, "structure_after_r2SCAN": {"cell_angstrom": [10.5, 10.5, 30.0], "elements": "O Si Si Si O O O Si O O O O O O O Si O O Si Si O O Si O O Si O O Si O Si O Si O Si O O O Si O O O O O Si Si O O O Si O O O O Si O O Si O O O O O Si O Si O Si Si Si O O O O Hf O O O Hf Hf O Hf O Hf Hf O O Hf O O O O Hf O O O O Hf Hf O O O Hf O O Hf O O O O Hf O Hf Hf O O Hf Hf Hf O O O O O O O O O Hf O O Hf Hf Hf Hf O O O O Hf O O O O O Al O O O Al Al Ho O Ho O O O O O O O O O Ho O Al O Al Ho Al O O Ho Ho", "tags": "000101011001010100111011011100010111100000010000100101010111101011000101121212111112222212121112122222221121222112121211212212111121221211222111111111111111111111111111111111", "positions_angstrom": [[7.743, 0.365, 5.547], [9.655, 6.299, 8.165], [7.18, 1.645, 6.422], [8.422, 6.551, 11.025], [1.966, 5.513, 5.749], [2.435, 3.364, 9.677], [10.245, 7.582, 7.38], [2.536, 9.741, 10.283], [2.951, 0.822, 10.286], [6.762, 8.245, 5.352], [7.498, 1.3, 8.0], [7.961, 8.022, 11.627], [8.402, 5.485, 7.515], [7.094, 10.025, 10.1], [0.429, 5.288, 8.087], [0.209, 0.394, 11.81], [3.124, 0.401, 6.773], [3.268, 7.054, 7.511], [8.886, 7.091, 16.161], [3.761, 2.063, 14.259], [4.729, 4.448, 11.294], [9.973, 4.476, 5.795], [5.519, 5.744, 10.913], [2.766, 6.655, 12.146], [5.882, 6.712, 7.34], [10.21, 4.584, 12.446], [7.107, 5.686, 10.637], [9.244, 10.373, 11.397], [1.796, 0.036, 7.643], [5.55, 1.588, 6.222], [4.544, 6.226, 8.098], [1.254, 9.722, 11.336], [3.195, 3.532, 8.19], [9.284, 6.752, 9.67], [9.602, 2.032, 14.017], [0.068, 0.871, 13.359], [9.141, 5.81, 12.253], [1.057, 1.199, 8.538], [6.973, 10.341, 8.549], [4.412, 6.795, 5.213], [4.245, 4.676, 7.715], [9.366, 8.758, 5.361], [4.045, 2.17, 8.298], [5.361, 1.817, 14.701], [7.913, 9.271, 5.941], [8.308, 4.665, 6.118], [7.144, 5.593, 5.314], [2.264, 9.379, 8.689], [5.376, 6.974, 12.046], [2.872, 6.86, 5.933], [5.365, 10.351, 8.191], [4.748, 6.452, 9.65], [7.734, 9.245, 7.59], [3.689, 8.794, 10.852], [6.051, 6.814, 5.728], [0.643, 1.756, 11.026], [7.751, 3.126, 6.092], [7.824, 9.647, 11.49], [3.272, 0.822, 13.386], [10.145, 8.179, 16.638], [0.863, 4.83, 13.583], [1.903, 3.441, 7.178], [6.313, 9.717, 15.261], [0.908, 4.65, 6.655], [9.38, 3.266, 13.001], [3.889, 7.747, 12.081], [0.64, 10.018, 6.672], [0.274, 8.526, 6.181], [4.538, 0.976, 7.34], [1.754, 1.856, 9.868], [1.712, 7.989, 5.543], [4.232, 8.643, 13.394], [8.3, 5.394, 19.315], [2.382, 5.731, 22.961], [10.146, 2.192, 20.645], [10.355, 2.236, 22.754], [5.79, 0.432, 17.578], [2.383, 9.232, 22.964], [5.085, 2.373, 20.624], [4.727, 5.725, 20.653], [6.314, 4.058, 21.088], [9.938, 5.652, 20.632], [1.038, 1.803, 19.013], [3.849, 9.23, 24.361], [6.513, 0.488, 23.259], [7.628, 2.239, 22.962], [5.1, 5.737, 22.777], [6.513, 7.486, 23.26], [0.917, 7.555, 21.172], [5.144, 0.484, 24.734], [3.204, 9.648, 19.901], [7.959, 3.988, 24.778], [9.904, 9.151, 20.716], [5.659, 6.02, 18.932], [3.705, 7.467, 20.952], [7.626, 9.237, 22.964], [0.858, 0.002, 16.942], [3.848, 2.23, 24.361], [9.105, 2.236, 24.342], [10.398, 7.486, 24.709], [7.957, 0.489, 24.777], [10.354, 5.735, 22.754], [3.847, 5.731, 24.359], [5.1, 9.236, 22.778], [8.992, 0.516, 20.742], [10.378, 1.885, 17.282], [2.7, 7.48, 24.777], [6.236, 7.446, 21.118], [2.701, 3.981, 24.777], [5.144, 7.482, 24.734], [1.269, 0.481, 23.242], [8.949, 0.494, 17.337], [5.183, 9.124, 16.82], [1.268, 3.981, 23.239], [3.494, 1.772, 19.363], [2.7, 0.48, 24.782], [7.406, 7.26, 19.227], [9.105, 5.735, 24.342], [2.414, 3.667, 19.173], [9.604, 5.661, 16.372], [10.399, 3.982, 24.71], [8.875, 7.39, 20.827], [10.396, 0.486, 24.71], [5.144, 3.984, 24.735], [3.015, 2.152, 15.735], [5.101, 2.238, 22.778], [5.936, 0.464, 20.941], [8.658, 9.083, 19.013], [4.979, 9.086, 20.656], [3.537, 9.831, 15.894], [2.383, 2.23, 22.963], [1.712, 8.715, 16.27], [1.268, 7.482, 23.239], [9.104, 9.235, 24.342], [2.199, 7.664, 19.6], [7.627, 5.736, 22.962], [3.147, 8.073, 17.748], [0.997, 3.978, 20.791], [7.958, 7.485, 24.776], [6.513, 3.986, 23.26], [10.354, 9.236, 22.754], [7.742, 7.341, 17.28], [1.124, 0.564, 21.165], [8.96, 3.808, 21.087], [8.191, 1.458, 14.502], [9.912, 9.551, 17.748], [0.543, 4.429, 11.114], [1.919, 6.13, 16.387], [5.246, 7.318, 15.885], [2.071, 0.449, 19.657], [0.504, 5.627, 17.369], [1.749, 4.047, 15.284], [6.378, 2.649, 19.068], [2.578, 4.587, 11.843], [3.742, 3.951, 17.62], [6.939, 10.066, 12.793], [3.308, 3.512, 13.692], [5.882, 8.764, 18.883], [3.772, 3.892, 20.758], [0.927, 3.884, 17.571], [2.977, 5.752, 19.308], [8.297, 7.394, 14.726], [10.451, 2.55, 15.365], [4.081, 6.087, 17.283], [1.668, 8.903, 14.408], [6.709, 0.619, 14.267], [8.991, 2.571, 18.876], [3.145, 9.774, 14.124], [6.424, 7.953, 13.963], [7.707, 3.78, 19.76], [0.472, 6.35, 18.967], [0.734, 9.338, 19.143], [7.482, 0.586, 18.943], [4.753, 2.142, 17.022]]}, "notes_on_the_results": {"known_limit": "Where our DFT code holds a lanthanide's 4f shell in the core, it uses pslibrary's PAW files with an added f projector. That projector was set by agreement with VASP, so a repeat in VASP isn't wholly independent. "}, "run_times": ["melt and quench of 2 cells with the learned potential PET-MAD, 64 runs (174 atoms): 2,247 to 5,195 s each on 4 vCPUs (AMD EPYC, Intel Xeon).", "r²SCAN relaxation in our DFT code, 128 runs (174 atoms): 154 to 872 s each on 16 vCPUs (AMD EPYC, Intel Xeon).", "HSE06 single point in our DFT code, 4 runs (174 atoms): 819 to 1,365 s each on 16 vCPUs (AMD EPYC, Intel Xeon)."]}